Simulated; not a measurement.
{"title": "AsH₃(g) → AsH₂* + H*, at the two atoms of one dimer (bare Si and bare Si) on Si₀.₂₅Ge₀.₇₅(001)-2×1, strained to the lattice of Si (−3.0%)", "sort": "dissociative adsorption", "process": "epitaxy on Si₀.₂₅Ge₀.₇₅ from the vapour, or its doping, pretreatment or contamination", "equation": "AsH₃(g) → AsH₂* + H*", "surface": "Si₀.₂₅Ge₀.₇₅(001)-2×1, strained to the lattice of Si (−3.0%): rows of dimers, eight to a cell. It is clean. The site is the two atoms of one dimer (Si and Si), which are bare. In the equation, * marks a group on the surface.", "molecules": ["arsine"], "series": [{"series": "dissociative adsorption, as the crystal changes (reaction: AsH₃(g) → AsH₂* + H*; face: (001)-2×1; cover of the other sites: none; strain: that of growth on Si; at the two atoms of one dimer (bare Si and bare Si))", "what_changes": "the crystal", "here": "Si₀.₂₅Ge₀.₇₅"}, {"series": "dissociative adsorption, as the strain changes (reaction: AsH₃(g) → AsH₂* + H*; crystal: Si₀.₂₅Ge₀.₇₅; face: (001)-2×1; cover of the other sites: none; at the two atoms of one dimer (bare Si and bare Si))", "what_changes": "the strain", "here": "that of growth on Si"}, {"series": "dissociative adsorption, as the reaction changes (crystal: Si₀.₂₅Ge₀.₇₅; face: (001)-2×1; cover of the other sites: none; strain: that of growth on Si; at the two atoms of one dimer (bare Si and bare Si))", "what_changes": "the reaction", "here": "AsH₃(g) → AsH₂* + H*"}], "method": {"slab": "The slab has 7 atomic layers, and was built, before its strain, at the weighted mean of the r²SCAN+rVV10 lattice constants of Si and Ge. Its atoms are in one fixed random arrangement, apart from the site's, and other arrangements would give other values. Its lowest two layers are held, as is the underside's ending of H. The top's reconstruction and cover were chosen, and weren't tested against others. For this record DFT relaxed all but the 64 held atoms of the slab's 144 (Ge₈₃Si₂₉H₃₂), in a periodic cell of 15.37 by 15.37 Å at 90° (2.36 nm²) that is 25 Å high.", "dft": "Plane-wave PAW DFT in our DFT code, with a cutoff of 510 eV (around which the plane waves fade out), the single k-point (0.25, 0.25), Gaussian smearing of 0.02 eV and a dipole correction. Each gas is one molecule in a box, at the same cutoff. Structures were converged on r²SCAN+rVV10's own forces, to 0.03 eV/Å unless a doubt says otherwise, by our optimiser, in which a learned potential only chooses the next point. Each energy is then a single point with a search for lower electronic states, magnetic ones included. The values in HSE06-D3(BJ), rev-vdW-DF2 and RPBE are such single points on r²SCAN+rVV10's structures, and not those methods' own minima or saddles. RPBE has no dispersion term, so can put a state that dispersion binds, as it does a large adsorbed molecule, far too high.", "search": "Paths were searched with the potential PET-MAD (PET-MAD-S 1.6, learned from r²SCAN without spin), with D3(BJ) added. From 2 choices of reacting atoms it relaxed 213 poses with the bonds half made, tried to climb from 23 of them to saddles, and drove the bonds from 20 other starts, and found 41 paths, repeats included. Some of those tries were on this slab with its other bare atoms of group IV capped by H, since the potential can let them catch the fragments. A saddle from there was only a first guess on the bare slab. 3 of the lowest paths were then tried in DFT. The record gives one that runs downhill from the gas if there is one, and otherwise the lowest, preferring those without side reactions. Each saddle has a negative curvature in DFT, and was followed down on both sides. A lower path, or another reaction altogether, may exist. Any barrier between the gas and the path's start wasn't searched for in DFT.", "zero_point_terms": "They are harmonic, from the vibrations of 10 atoms at and around the reacting bonds, with all the others held. Each is for r²SCAN+rVV10's own states, and needn't suit a method whose value is between others.", "warnings": "The optimiser's points go through the program's interface for dynamics, which can warn of a trajectory's energy whenever the search jumps to an unrelated structure. A real change of electronic state at a given structure shows against its single point, and is then listed as a doubt."}, "known_errors": ["This sort of step missed our check against measurements. Against 3 measured activation energies of hydrides' and HCl's sticking on Si(001) and Ge(001), with zero-point terms added and the lowest of our mechanisms for each, r²SCAN+rVV10 was off by 0.33 eV on average (98% of their mean size), and too low in each. On the same structures the error was 0.26 eV (77%) in HSE06-D3(BJ), 0.21 eV (62%) in rev-vdW-DF2, 0.19 eV (57%) in RPBE. An apparent activation energy of sticking is only a rough measure of the saddle's energy from the gas.", "In 94 random steps of this kind, a second search with two to four times the tries found a path more than 0.1 eV lower, or one with no barrier, in 6, where barriers averaged 1.0 eV. Six slower ones hadn't ended, and neither search can find a mechanism that wasn't among its routes.", "On our structures, mostly of non-metals, VASP's single points repeated 133 of r²SCAN+rVV10's barriers to 0.008 eV on average (1% of their mean size), and 159 reaction energies to 0.012 eV (1%). A finer k-mesh moved such values by under 0.01 eV on average (under 1%), and by 0.17 eV at most.", "Energies are electronic ones, extrapolated to no smearing, with no zero-point, thermal or entropy terms and no spin–orbit coupling. They hold for this slab and coverage, and the slab's size wasn't varied for this case."], "reacting_bonds": {"site_and_mechanism": "AsH₂ goes to a surface Si atom and H to the other", "bonds_to_form": ["As145–Si11", "H146–Si12"], "bonds_to_break": ["As145–H146"]}, "outcome": "One saddle was found on the path.", "values": [{"quantity": "barrier", "definition": "The energy of the saddle less that of the path's start.", "eV": {"r²SCAN+rVV10": 0.58, "HSE06-D3(BJ)": 0.66, "rev-vdW-DF2": 0.56, "RPBE": 0.54}, "agreement": "The slab's 3 methods with dispersion span 0.10 eV, or 17% of r²SCAN+rVV10's value.", "zero_point_term_to_add_eV": {"r²SCAN+rVV10": -0.09}}, {"quantity": "saddle's energy from the gas", "definition": "The energy of the saddle less that of the reactants apart. It's negative where the saddle lies below the gas's level.", "eV": {"r²SCAN+rVV10": -0.35, "HSE06-D3(BJ)": -0.46, "rev-vdW-DF2": -0.16, "RPBE": 0.24}, "agreement": "The slab's 3 methods with dispersion agree on the sign, and span 0.30 eV, or 86% of r²SCAN+rVV10's value. RPBE, without dispersion, has the opposite sign to r²SCAN+rVV10.", "zero_point_term_to_add_eV": {"r²SCAN+rVV10": -0.01}}, {"quantity": "reverse barrier", "definition": "The energy of the saddle less that of the path's end.", "eV": {"r²SCAN+rVV10": 2.09, "HSE06-D3(BJ)": 2.05, "rev-vdW-DF2": 1.95, "RPBE": 1.94}, "agreement": "The slab's 3 methods with dispersion span 0.14 eV, or 7% of r²SCAN+rVV10's value.", "zero_point_term_to_add_eV": {"r²SCAN+rVV10": -0.08}}, {"quantity": "adsorption energy", "definition": "The energy of the path's start less that of the reactants apart. It's negative where the gas binds. In that state Si11–As145 formed already, though none of the step's bonds has parted. Only places near the reacting sites were searched.", "eV": {"r²SCAN+rVV10": -0.93, "HSE06-D3(BJ)": -1.12, "rev-vdW-DF2": -0.73, "RPBE": -0.3}, "agreement": "The slab's 3 methods with dispersion agree on the sign, and span 0.39 eV, or 42% of r²SCAN+rVV10's value. RPBE, without dispersion, has the same sign as r²SCAN+rVV10.", "zero_point_term_to_add_eV": {"r²SCAN+rVV10": 0.07}}, {"quantity": "reaction energy", "definition": "The energy of the path's end less that of the reactants apart. It's negative where the step releases energy. The product is the minimum in which this path ends, and may not be the lowest.", "eV": {"r²SCAN+rVV10": -2.43, "HSE06-D3(BJ)": -2.51, "rev-vdW-DF2": -2.12, "RPBE": -1.7}, "agreement": "The slab's 3 methods with dispersion agree on the sign, and span 0.39 eV, or 16% of r²SCAN+rVV10's value. RPBE, without dispersion, has the same sign as r²SCAN+rVV10.", "zero_point_term_to_add_eV": {"r²SCAN+rVV10": 0.06}}], "rate_constants": {"about": "log₁₀ of rates in s⁻¹ over one saddle at one site, by harmonic transition-state theory. Each takes its method's energies, and r²SCAN+rVV10's quantum vibrations of the atoms that the zero-point terms cover, with those under 50 cm⁻¹ raised to that. The spread is that of the methods with dispersion. It isn't the whole error, since tunnelling, other paths, anharmonic motion and the other atoms' entropy are left out. None is given where a barrier is too low for the theory, or from a molecule that the method binds by under 3kT. They haven't been checked against measurements, and aren't rates of growth or etching.", "tables": [{"of": "From the gas over the saddle. It's for a free site and an ideal gas at 1 Torr, and holds while adsorbed molecules mostly desorb again. None is given where they would mostly fill the site.", "rates": [{"celsius": 300, "log10_per_second": {"r²SCAN+rVV10": null, "HSE06-D3(BJ)": null, "rev-vdW-DF2": 3.4, "RPBE": -0.2}}, {"celsius": 400, "log10_per_second": {"r²SCAN+rVV10": 4.6, "HSE06-D3(BJ)": null, "rev-vdW-DF2": 3.2, "RPBE": 0.2}}, {"celsius": 500, "log10_per_second": {"r²SCAN+rVV10": 4.3, "HSE06-D3(BJ)": null, "rev-vdW-DF2": 3.1, "RPBE": 0.5}}]}, {"of": "From the path's start over the saddle. The molecule can desorb instead, so this doesn't rank gases by how readily they react.", "rates": [{"celsius": 300, "log10_per_second": {"r²SCAN+rVV10": 8.0, "HSE06-D3(BJ)": 7.4, "rev-vdW-DF2": 8.2, "RPBE": 8.4}, "spread_in_decades": 0.8}, {"celsius": 400, "log10_per_second": {"r²SCAN+rVV10": 8.7, "HSE06-D3(BJ)": 8.1, "rev-vdW-DF2": 8.8, "RPBE": 9.0}, "spread_in_decades": 0.7}, {"celsius": 500, "log10_per_second": {"r²SCAN+rVV10": 9.2, "HSE06-D3(BJ)": 8.7, "rev-vdW-DF2": 9.3, "RPBE": 9.5}, "spread_in_decades": 0.6}]}, {"of": "Backwards from the path's end over the saddle.", "rates": [{"celsius": 300, "log10_per_second": {"r²SCAN+rVV10": -4.8, "HSE06-D3(BJ)": -4.5, "rev-vdW-DF2": -3.7, "RPBE": -3.6}, "spread_in_decades": 1.1}, {"celsius": 400, "log10_per_second": {"r²SCAN+rVV10": -2.2, "HSE06-D3(BJ)": -1.9, "rev-vdW-DF2": -1.2, "RPBE": -1.1}, "spread_in_decades": 1.0}, {"celsius": 500, "log10_per_second": {"r²SCAN+rVV10": -0.2, "HSE06-D3(BJ)": 0.1, "rev-vdW-DF2": 0.7, "RPBE": 0.8}, "spread_in_decades": 0.9}]}]}, "notes": ["HSE06-D3(BJ)'s values are less sure, since the program warned of the surface before the step, the path's start, the saddle and the path's end (dispersion reference change)."], "states": {"about": "All of these are r²SCAN+rVV10's, unless a key names another method. An atom's number is its place in the cell, and a bonded neighbour is any atom within about 1.3 times the sum of the covalent radii, which at a saddle can be a mere contact. Energies count from the surface before the step, with any arriving gas far away. An imaginary wavenumber is from DFT's curvature along a direction that the optimiser's model gave, so its size is a lower limit. Stiff vibrations are the harmonic ones above 1300 cm⁻¹, of the atoms around the reacting bonds alone. Bader's charges are left out where their basins were doubtful, and on a slab with covalent bonds between like atoms, where their signs can mislead. Löwdin's are on another scale, and are too positive by the electrons that their orbitals miss, as their mean shows. A slab's gap and edges are those of the whole thin slab at its k-points, surface states and underside included, so they aren't the material's own. Those points omit Γ, so they can overstate even the slab's gap, and serve only to compare states. Where a molecule has no bound empty level, its LUMO is a state of its box. The dipole is the whole cell's, and is positive where its positive end is on top.", "in_order": [{"state": "the surface before the step", "is": "a minimum", "bonded_neighbours_Å": {"Si11": "Si12 2.34, Ge23 2.35, Ge27 2.37", "Si12": "Si11 2.34, Ge24 2.41, Ge28 2.41"}, "loewdin_charges_e": {"Si11": 0.27, "Si12": -0.07, "mean of all atoms": 0.03}, "gap_eV": {"r²SCAN+rVV10": 0.79, "HSE06-D3(BJ)": 1.17}, "band_edges_from_the_vacuum_eV": {"r²SCAN+rVV10": {"highest_filled": -5.14, "lowest_empty": -4.35}, "HSE06-D3(BJ)": {"highest_filled": -5.27, "lowest_empty": -4.1}}, "dipole_e_Å": -0.18}, {"state": "the arriving gas", "is": "a molecule of AsH₃", "lengths_Å": {"As145–H146": 1.52}, "stiff_vibrations_per_cm": [2189, 2204, 2204], "bonded_neighbours_Å": {"As145": "H148 1.52, H147 1.52, H146 1.52", "H146": "As145 1.52"}, "loewdin_charges_e": {"As145": 0.09, "H146": 0.03, "mean of all atoms": 0.04}, "homo_lumo_gap_eV": {"r²SCAN+rVV10": 6.79, "HSE06-D3(BJ)": 6.85}}, {"state": "the path's start", "is": "a minimum", "energy_eV": -0.93, "lengths_Å": {"As145–Si11": 2.42, "H146–Si12": 4.25, "As145–H146": 1.5}, "stiff_vibrations_per_cm": [2160, 2255, 2272], "bonded_neighbours_Å": {"Si11": "Ge23 2.39, Ge27 2.40, Si12 2.42, As145 2.42", "Si12": "Si11 2.42, Ge24 2.42, Ge28 2.43", "As145": "H146 1.50, H147 1.50, H148 1.51, Si11 2.42", "H146": "As145 1.50"}, "loewdin_charges_e": {"Si11": 0.15, "Si12": -0.14, "As145": 0.44, "H146": 0.07, "mean of all atoms": 0.03}, "gap_eV": {"r²SCAN+rVV10": 0.79, "HSE06-D3(BJ)": 1.18}, "dipole_e_Å": 0.29}, {"state": "the saddle", "is": "a saddle", "energy_eV": -0.35, "lengths_Å": {"As145–Si11": 2.4, "H146–Si12": 2.12, "As145–H146": 1.64}, "angles_deg": {"H146–As145–Si11": 86, "As145–H146–Si12": 114}, "imaginary_wavenumber_per_cm": 839, "stiff_vibrations_per_cm": [1455, 2106, 2244], "bonded_neighbours_Å": {"Si11": "Ge23 2.37, Ge27 2.38, As145 2.40, Si12 2.41", "Si12": "Ge24 2.40, Ge28 2.40, Si11 2.41", "As145": "H147 1.50, H148 1.52, H146 1.64, Si11 2.40", "H146": "As145 1.64"}, "loewdin_charges_e": {"Si11": 0.13, "Si12": -0.1, "As145": 0.3, "H146": 0.06, "mean of all atoms": 0.03}, "gap_eV": {"r²SCAN+rVV10": 0.81, "HSE06-D3(BJ)": 1.19}, "dipole_e_Å": 0.23}, {"state": "the path's end", "is": "a minimum", "energy_eV": -2.43, "lengths_Å": {"As145–Si11": 2.38, "H146–Si12": 1.49, "As145–H146": 3.94}, "stiff_vibrations_per_cm": [2120, 2147, 2165], "bonded_neighbours_Å": {"Si11": "As145 2.38, Ge23 2.39, Ge27 2.39, Si12 2.39", "Si12": "H146 1.49, Ge28 2.38, Ge24 2.38, Si11 2.39", "As145": "H147 1.52, H148 1.53, Si11 2.38", "H146": "Si12 1.49"}, "loewdin_charges_e": {"Si11": 0.15, "Si12": 0.22, "As145": 0.03, "H146": -0.04, "mean of all atoms": 0.03}, "gap_eV": {"r²SCAN+rVV10": 0.81, "HSE06-D3(BJ)": 1.19}, "dipole_e_Å": -0.12}]}, "structures": {"about": "Positions in Å of the reacting groups and the atoms that hold them, with the vacuum along +z. The slab is periodic in its plane, so two bonded atoms may be printed a cell apart. The minima and saddles are r²SCAN+rVV10's.", "the path's start": "Si11 8.60 7.73 15.22; Si12 10.94 7.75 15.85; Ge23 7.81 5.69 14.28; Ge24 11.48 5.96 14.31; Ge27 7.83 9.74 14.16; Ge28 11.42 9.47 14.22; As145 7.39 7.82 17.31; H146 7.64 8.98 18.23; H147 7.57 6.67 18.26; H148 5.89 7.86 17.19", "the saddle": "Si11 8.48 7.74 15.24; Si12 10.85 7.74 15.69; Ge23 7.79 5.67 14.31; Ge24 11.51 5.90 14.29; Ge27 7.82 9.76 14.17; Ge28 11.43 9.52 14.19; As145 8.36 7.99 17.63; H146 9.99 8.21 17.57; H147 8.30 6.61 18.22; H148 7.28 8.69 18.43", "the path's end": "Si11 8.34 7.74 15.45; Si12 10.74 7.73 15.48; Ge23 7.81 5.72 14.30; Ge24 11.49 5.83 14.25; Ge27 7.83 9.70 14.19; Ge28 11.43 9.58 14.16; As145 7.49 7.96 17.66; H146 11.33 7.77 16.85; H147 7.48 6.45 17.87; H148 6.05 7.94 17.15"}, "run_times": ["relaxations with the learned potential PET-MAD and D3(BJ) (144 atoms): 44 s on 8 vCPUs (AMD EPYC).", "r²SCAN+rVV10 relaxation in our DFT code, with the learned potential PET-MAD choosing the steps, 5 runs (144 to 148 atoms): 71 to 265 s each on 16 vCPUs (AMD EPYC).", "r²SCAN+rVV10 single point in our DFT code, with a search for lower electronic states, 8 runs (144 to 148 atoms): 191 to 488 s each on 16 vCPUs (AMD EPYC).", "search for the step's paths with the learned potential PET-MAD and D3(BJ), 2 runs (148 to 162 atoms): 1,528 to 3,320 s each on 16 vCPUs (AMD EPYC, Intel Xeon).", "r²SCAN+rVV10 relaxation of a molecule in our DFT code, with the learned potential PET-MAD choosing the steps (4 atoms): 14 s on 8 vCPUs (AMD EPYC).", "r²SCAN+rVV10 single point of a molecule in our DFT code, with a search for lower electronic states (4 atoms): 15 s on 8 vCPUs (AMD EPYC).", "r²SCAN+rVV10 search for saddles and their ends in our DFT code, with the learned potential PET-MAD choosing the steps (148 atoms): 2,432 s on 16 vCPUs (AMD EPYC).", "rev-vdW-DF2 single point of a molecule in our DFT code, with a search for lower electronic states (4 atoms): 11 s on 8 vCPUs (AMD EPYC).", "RPBE single point of a molecule in our DFT code, with a search for lower electronic states (4 atoms): 7 s on 8 vCPUs (AMD EPYC).", "HSE06-D3(BJ) single point of a molecule in our DFT code, with a search for lower electronic states (4 atoms): 12 s on 8 vCPUs (AMD EPYC).", "rev-vdW-DF2 single point in our DFT code, with a search for lower electronic states (144 atoms): 161 s on 16 vCPUs (AMD EPYC).", "RPBE single point in our DFT code, with a search for lower electronic states (144 atoms): 210 s on 16 vCPUs (AMD EPYC).", "HSE06-D3(BJ) single point in our DFT code, with a search for lower electronic states (144 atoms): 29 s on one H200.", "rev-vdW-DF2 single points on 3 structures in our DFT code, with a search for lower electronic states (148 atoms): 322 s on 16 vCPUs (AMD EPYC).", "RPBE single points on 3 structures in our DFT code, with a search for lower electronic states (148 atoms): 287 s on 16 vCPUs (AMD EPYC).", "HSE06-D3(BJ) single points on 3 structures in our DFT code, with a search for lower electronic states (148 atoms): 93 s on one H200.", "r²SCAN+rVV10 force constants by finite differences in our DFT code, 4 runs (144 to 148 atoms): 1,133 to 1,289 s each on 16 vCPUs (AMD EPYC).", "r²SCAN+rVV10 force constants by finite differences in our DFT code (4 atoms): 38 s on 8 vCPUs (AMD EPYC)."]}